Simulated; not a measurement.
{"material": "Im-3m Fe(110) on Pnma Pt₃Ge₂(100)", "family": "joints between two conductors", "design": {"substrate": "Pt3Ge2", "film": "Fe", "fit": 1}, "method": "One abrupt interface between two stoichiometric slabs in vacuum, at 0 K, with the film strained to the substrate. Indices are on the axes of each space group's standard setting. Each crystal was relaxed beforehand in r²SCAN+rVV10 in VASP. The learned potential PET-MAD ranked its faces and endings, and with D3 chose the arrangement, and but for magnetic metals and some other magnets set the film's thinning and inner displacements and each slab's far face, which DFT holds as they are. r²SCAN+rVV10 in our DFT code (PAW, 480 eV, dipole correction) relaxed up to 6 Å on each side of the interface, and the same atoms of each slab alone, for up to three pairs of endings. The values are those of the pair with the highest work of separation less the cost of its two cuts, which is the potential's less what the bare slabs gain in DFT.", "check_against_measurements": {"summary": "The works were compared with published values for 30 pairs. The 6 pairs of solid elements, whose values rest on estimated surface energies, were 0.27 J/m² off (root mean square), but the 24 of a metal on a carbide, nitride or boride, mostly measured as liquid drops and then raised by 28% (the median by which the solid metals' calculated surface energies exceed their liquids' measured surface tensions), were 1.3 J/m² too high on average, and their differences hardly beat predicting none (1.15 against 1.26 J/m²). The work functions of 41 faces, nearly all of elements, were 0.31 eV off, and 0.11 eV too low on average. Works between other compounds, and the distance, are unchecked. About a fifth of the library was added after this comparison: most of its magnets, ordered alloys and semimetals, every crystal of over 24 atoms, and those with Pr, Nd or a noble gas.", "properties": {"work of separation": {"bar": "missed, with an error in a change of 1.18 J/m², against a bar of 0.45 and 1.44 for predicting no change", "least_change_taken_as_resolved": "1.45 J/m²"}, "contact potential": {"bar": "missed, with an error in a change of 0.41 eV, against a bar of 0.30 and 0.82 for predicting no change", "least_change_taken_as_resolved": "0.45 eV"}}}, "warnings": ["Only those faces of Pt₃Ge₂ that have small cells were tried, so it may have one of lower energy.", "Nothing tests how far the two crystals would react in time, or whether this interface could be grown. Other faces, endings or oxygen contents can give very different values."], "substrate": {"formula": "Pt3Ge2", "space_group": "Pnma", "lattice_lengths_A": [12.284, 7.568, 6.879], "face": "(100)", "cells_in_the_ending": 1, "outer_planes_before_relaxing": "Pt₂, Ge₄ at 0.4 Å, Pt₂ at 0.8 Å, Pt₄ at 2.4 Å", "on_the_relaxed_bare_face": "each element's outermost atom lies at a depth of 0.0 Å for Pt and 0.2 Å for Ge", "bare_work_function_eV": 5.06}, "film": {"formula": "Fe", "space_group": "Im-3m", "lattice_lengths_A": [2.855, 2.855, 2.855], "face": "(110)", "cells_in_the_ending": 1, "outer_planes_before_relaxing": "Fe, Fe at 2.0 Å", "note": "The lattice lengths are the unstrained crystal's, and the bare levels the strained film's.", "bare_work_function_eV": 5.0}, "fit": "9 cells of Fe(110) on 1 of Pt₃Ge₂(100), with [1-12] along [001], in 52.1 Å² and 94 atoms; the film is strained by +2.0% and −1.6% in the plane and −0.2% along its normal", "values": {"work_of_separation_J_per_m2": 3.87, "shortest_distance_across_A": 2.42, "contact_potential_eV": -0.05}, "standard_errors": {}, "definitions": {"work_of_separation_J_per_m2": "The energy to part the interface into two relaxed slabs, with the film still strained.", "shortest_distance_across_A": "The shortest distance between an atom of the substrate and one of the film.", "contact_potential_eV": "The film's work function less the substrate's, on the bare faces that join."}, "search": ["the learned potential PET-MAD, with D3's dispersion, relaxed 32 placings of 2 pairs of endings, and has a work of separation of 4.45 J/m² for this one", "Pt₃Ge₂ ends, before relaxing and in one cell of its face, in Pt₂, Ge₄ at 0.4 Å, Pt₂ at 0.8 Å, Pt₄ at 2.4 Å", "the potential has no spin, and was given Cr in place of Fe", "in the search, ferromagnetic Fe kept its bulk's structure throughout"], "other_endings": ["in the same DFT with Pt₃Ge₂ ending in Pt₄, Ge₄ at 1.1 Å, Pt₄ at 2.2 Å, which ranks 0.17 J/m² behind: contact potential −0.07 eV and work of separation 3.70 J/m², with a bare work function of 5.07 eV for Pt₃Ge₂ and Fe–Pt nearest across (its joined cell's furthest atom, of Ge, moved 0.42 Å)"], "bonding": "shortest distance across 2.42 Å (Fe–Pt, the film's atom first); contacts within 1.17 times their covalent radii and 0.7 Å of both atoms' shortest: Fe–Pt 26.9 per nm² at 2.42–3.09 Å, Fe–Ge 19.2 per nm² at 2.51–2.82 Å", "structure": {"cell_A": [[6.879, 0.0, 0.0], [0.0, 7.568, 0.0], [0.0, 0.0, 35.84]], "symbols": "Pt Pt Pt Pt Ge Ge Ge Ge Pt Pt Pt Pt Pt Pt Ge Ge Ge Ge Pt Pt Pt Pt Pt Pt Ge Ge Ge Ge Pt Pt Pt Pt Pt Pt Ge Ge Ge Ge Pt Pt Fe Fe Fe Fe Fe Fe Fe Fe Fe Fe Fe Fe Fe Fe Fe Fe Fe Fe Fe Fe Fe Fe Fe Fe Fe Fe Fe Fe Fe Fe Fe Fe Fe Fe Fe Fe Fe Fe Fe Fe Fe Fe Fe Fe Fe Fe Fe Fe Fe Fe Fe Fe Fe Fe", "substrate_atoms": 40, "positions_from_the_learned_potential_A": [[4.28, 0.47, 6.69], [4.29, 3.32, 6.69], [0.88, 0.47, 6.75], [0.88, 3.32, 6.74], [4.29, 5.68, 7.33], [0.86, 5.68, 7.42], [6.01, 1.89, 7.66], [2.6, 1.9, 7.7], [5.98, 7.07, 8.77], [5.98, 4.28, 8.77], [2.61, 7.07, 8.79], [2.61, 4.29, 8.79], [5.87, 1.89, 10.2], [2.75, 1.89, 10.23], [0.86, 3.62, 10.65], [0.86, 0.17, 10.65], [4.3, 3.95, 10.73], [4.3, 7.41, 10.72], [6.21, 5.68, 11.13], [2.41, 5.68, 11.17], [6.01, 0.46, 12.59], [6.08, 3.33, 12.63], [2.58, 0.48, 12.65], [2.49, 3.32, 12.6], [6.01, 5.63, 13.66], [2.56, 5.77, 13.7], [4.34, 1.91, 13.84], [0.85, 1.9, 13.92], [4.35, 7.25, 14.93], [4.2, 4.19, 14.68], [0.7, 7.16, 14.79], [0.97, 4.23, 14.9], [4.9, 2.12, 16.7], [0.84, 1.84, 16.58], [2.75, 3.47, 16.79], [2.94, 0.54, 16.85], [6.53, 4.17, 17.01], [6.14, 7.34, 16.94], [4.36, 5.43, 17.02], [1.66, 5.99, 17.01], [4.12, 0.29, 29.15], [2.97, 7.02, 27.14], [4.12, 0.29, 25.13], [2.97, 7.02, 23.11], [4.12, 0.29, 21.1], [2.97, 7.02, 19.08], [4.12, 2.82, 29.15], [2.97, 1.98, 27.14], [4.12, 2.82, 25.13], [2.97, 1.98, 23.11], [4.12, 2.82, 21.1], [2.97, 1.98, 19.08], [6.41, 1.98, 29.15], [5.27, 1.14, 27.14], [6.41, 1.98, 25.13], [5.27, 1.14, 23.11], [6.41, 1.98, 21.1], [5.27, 1.14, 19.08], [1.83, 1.14, 29.15], [0.68, 0.29, 27.14], [1.83, 1.14, 25.13], [0.68, 0.29, 23.11], [1.83, 1.14, 21.1], [0.68, 0.29, 19.08], [4.12, 5.34, 29.15], [2.97, 4.5, 27.14], [4.12, 5.34, 25.13], [2.97, 4.5, 23.11], [4.12, 5.34, 21.1], [2.97, 4.5, 19.08], [6.41, 4.5, 29.15], [5.27, 3.66, 27.14], [6.41, 4.5, 25.13], [5.27, 3.66, 23.11], [6.41, 4.5, 21.1], [5.27, 3.66, 19.08], [1.83, 3.66, 29.15], [0.68, 2.82, 27.14], [1.83, 3.66, 25.13], [0.68, 2.82, 23.11], [1.83, 3.66, 21.1], [0.68, 2.82, 19.08], [6.41, 7.02, 29.15], [5.27, 6.18, 27.14], [6.41, 7.02, 25.13], [5.27, 6.18, 23.11], [6.41, 7.02, 21.1], [5.27, 6.18, 19.08], [1.83, 6.18, 29.15], [0.68, 5.34, 27.14], [1.83, 6.18, 25.13], [0.68, 5.34, 23.11], [1.83, 6.18, 21.1], [0.68, 5.34, 19.08]], "relaxed_positions_A": [[4.28, 0.47, 6.69], [4.29, 3.32, 6.69], [0.88, 0.47, 6.75], [0.88, 3.32, 6.74], [4.29, 5.68, 7.33], [0.86, 5.68, 7.42], [6.01, 1.89, 7.66], [2.6, 1.9, 7.7], [5.98, 7.07, 8.77], [5.98, 4.28, 8.77], [2.61, 7.07, 8.79], [2.61, 4.29, 8.79], [5.87, 1.89, 10.2], [2.75, 1.89, 10.23], [0.86, 3.62, 10.65], [0.86, 0.17, 10.65], [4.3, 3.95, 10.73], [4.3, 7.41, 10.72], [6.21, 5.68, 11.13], [2.41, 5.68, 11.17], [5.99, 0.46, 12.61], [6.03, 3.33, 12.61], [2.62, 0.47, 12.65], [2.56, 3.32, 12.64], [6.04, 5.67, 13.64], [2.55, 5.68, 13.68], [4.32, 1.9, 13.87], [0.83, 1.88, 13.86], [4.31, 7.17, 14.88], [4.31, 4.22, 14.76], [0.83, 7.16, 14.79], [0.85, 4.15, 14.88], [4.57, 1.98, 16.58], [0.56, 1.8, 16.59], [2.52, 3.47, 16.78], [2.62, 0.29, 16.77], [6.09, 4.09, 16.87], [5.93, 7.26, 16.88], [3.97, 5.53, 17.1], [1.19, 5.79, 17.1], [3.78, 0.18, 29.14], [2.63, 6.91, 27.13], [3.78, 0.18, 25.11], [2.64, 6.92, 23.1], [3.79, 0.2, 21.09], [2.64, 6.91, 19.11], [3.78, 2.71, 29.14], [2.63, 1.87, 27.13], [3.78, 2.71, 25.11], [2.62, 1.87, 23.08], [3.75, 2.7, 21.03], [2.61, 1.88, 18.9], [6.07, 1.87, 29.14], [4.92, 1.02, 27.13], [6.07, 1.87, 25.11], [4.93, 1.03, 23.1], [6.06, 1.87, 21.07], [4.93, 1.04, 19.0], [1.48, 1.02, 29.14], [0.34, 0.18, 27.13], [1.48, 1.02, 25.11], [0.35, 0.2, 23.1], [1.49, 1.04, 21.03], [0.38, 0.21, 18.98], [3.78, 5.23, 29.14], [2.63, 4.39, 27.13], [3.78, 5.23, 25.11], [2.61, 4.39, 23.1], [3.75, 5.23, 21.11], [2.58, 4.41, 19.11], [6.07, 4.39, 29.14], [4.92, 3.55, 27.13], [6.07, 4.39, 25.11], [4.9, 3.54, 23.11], [6.01, 4.37, 21.14], [4.85, 3.55, 18.99], [1.48, 3.55, 29.14], [0.34, 2.71, 27.13], [1.48, 3.55, 25.11], [0.32, 2.71, 23.1], [1.45, 3.54, 21.09], [0.3, 2.73, 19.01], [6.07, 6.91, 29.14], [4.92, 6.07, 27.13], [6.07, 6.91, 25.11], [4.92, 6.07, 23.11], [6.1, 6.94, 21.13], [4.97, 6.14, 19.23], [1.48, 6.07, 29.14], [0.34, 5.23, 27.13], [1.48, 6.07, 25.11], [0.33, 5.23, 23.11], [1.49, 6.09, 21.12], [0.26, 5.18, 19.25]], "largest_force_eV_per_A": 0.051}, "run_times": ["structure search with the learned potential PET-MAD and D3 (94 atoms): 130 s on 16 vCPUs (Intel Xeon).", "r²SCAN+rVV10 relaxation of a slab in our DFT code, 5 runs (40 to 94 atoms): 56 to 1,282 s each on 16 vCPUs (AMD EPYC, Intel Xeon).", "r²SCAN+rVV10 single point of a slab in our DFT code, 2 runs (94 atoms): 276 to 277 s each on 60 vCPUs (AMD EPYC).", "r²SCAN+rVV10 single point of a slab in our DFT code, 3 runs (40 to 54 atoms): 40 to 240 s each on 16 vCPUs (AMD EPYC, Intel Xeon).", "r²SCAN+rVV10 single point of a slab in our DFT code, with no result as it stopped with an error, 4 runs: 462 to 706 s each on 16 vCPUs (AMD EPYC)."]}